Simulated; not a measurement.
{"formula": "CsCeCl4", "space_group": "Cmcm", "property": "electric field gradients and quadrupole couplings", "method": {"name": "r²SCAN+U (U = 1 eV on Ce)", "program": "dft", "known_error": "In our tests on 74 crystals, none a known magnet or with a U, 83 quadrupole couplings lay typically 10% from the measured ones, but small ones can be far off, and in four salts with nearly degenerate d orbitals Fe's Mössbauer splittings were mostly 1.6 to 3 times too large."}, "notes": ["The gradients are for atoms at rest. Vzz is the tensor's principal value of largest size. A coupling is the size of eQVzz/h, for the isotope's tabulated quadrupole moment Q (Stone, IAEA, INDC(NDS)-0833, 2021). A site's number counts its element's sites in the structure's order.", "Spin–orbit coupling is left out, which can move the gradients at and beside Ce. In our tests it moved some heavy elements' by next to nothing, and Bi's in Bi₂Se₃ by over half.", "The gradients are those of the magnetic state, whose order, uneven filling of the orbitals or slight distortion can give a site a gradient or an asymmetry that the structure's symmetry forbids. Where it makes a site's atoms differ, the largest is given. An NQR line leaves out the hyperfine field of that order, which would split it.", "The remaining notes are on the crystal's structure and ground state.", "In our tests on UO₂, CeO₂ and CeF₃, the gap in r²SCAN+U was about 1 to 3 eV too narrow (against the measured gaps in Chen and Kaltsoyannis, J. Phys. Chem. C 126, 11426, 2022; Lukens et al., Chemical Science, 2023; and Itoh et al., Journal of Luminescence, 2009).", "r²SCAN+U can choose the wrong magnetic order, or give one to a crystal that really has none."], "caution": "The crystal's structure or ground state is in some doubt; see the notes after the results.", "structure": {"cell": {"a": 5.627, "b": 21.083, "c": 7.963}, "sites": [["Cs", "4c", 0, 0.327, 0.25], ["Ce", "4c", 0, 0.0942, 0.25], ["Cl", "4a", 0, 0, 0], ["Cl", "4c", 0, 0.5911, 0.25], ["Cl", "8f", 0, 0.1835, 0.0097]], "relaxed_in": "r²SCAN+U (U = 1 eV on Ce)", "starting_structure": "a calculated one from the Alexandria database"}, "values": {"sites": {"Cs": {"Vzz_1e21_V_per_m2": 5.39, "asymmetry": 0.69, "isotope": "133Cs", "quadrupole_coupling_size_MHz": 0.447, "highest_NQR_line_MHz": 0.091}, "Ce": {"Vzz_1e21_V_per_m2": null}, "Cl1": {"Vzz_1e21_V_per_m2": 5.25, "asymmetry": 0.04, "Vzz_axis": "towards a neighbouring Ce", "isotope": "35Cl", "quadrupole_coupling_size_MHz": 10.4, "highest_NQR_line_MHz": 5.19}, "Cl2": {"Vzz_1e21_V_per_m2": 5.81, "asymmetry": 0.2, "Vzz_axis": "along a (towards a neighbouring Ce)", "isotope": "35Cl", "quadrupole_coupling_size_MHz": 11.5, "highest_NQR_line_MHz": 5.78}, "Cl3": {"Vzz_1e21_V_per_m2": 2.01, "asymmetry": 0.06, "Vzz_axis": "towards a neighbouring Ce", "isotope": "35Cl", "quadrupole_coupling_size_MHz": 3.96, "highest_NQR_line_MHz": 1.98}}}, "ground_state": {"method": "r²SCAN+U", "program": "dft", "energy_above_hull_meV_per_atom": 53, "magnetic_order": "antiferromagnetic"}, "notes_on_the_results": {"notes": ["In 10²¹ V/m², Vzz comes out as +6.55 (asymmetry 0.11) at Ce. That isn't given as a value, since the f shell may be partly filled, and this calculation can't be relied on for which of its orbitals are filled.", "By Löwdin's projections, Cl1's p orbital along the axis of Vzz holds 1.74 electrons, and the two across it 1.88 each on average; Cl2's p orbital along the axis of Vzz holds 1.74 electrons, and the two across it 1.88 each on average; Cl3's p orbital along the axis of Vzz holds 1.77 electrons, and the two across it 1.84 each on average. These counts move charge from anions to cations, so they compare only between sites with like neighbours, and to about 0.03 electron. In our tests an imbalance of under 0.2 electron followed the gradient poorly.", "The remaining notes are on the crystal's structure and ground state.", "The electrons with a U may settle in several states, and this is the lowest that a search found in this cell."]}, "run_times": {"this_property": ["r²SCAN+U single point with electric field gradients (24 atoms, 72 k-points, spin-polarised): 2.4 min on 16 vCPUs (Intel Xeon).", "r²SCAN+U single point (24 atoms, 72 k-points, spin-polarised): 2.8 min on 16 vCPUs (Intel Xeon).", "Together these used 84 vCPU-minutes."]}}